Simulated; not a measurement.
{"formula": "CsCaMnCl5", "space_group": "C2/c", "property": "effective masses", "method": {"name": "r²SCAN+U+rVV10 without spin–orbit coupling or phonons, as the bare bands' conductivity masses, averaged over each edge's carriers at 300 K", "program": "The DFT code and BoltzTraP2 26.3.1", "known_error": "We have no test on magnets, whose masses depend strongly on the functional and the U."}, "notes": ["A carrier's mass is the harmonic mean over directions.", "The distance to the next band is the least at one k-point, among the states within 0.1 eV of the edge.", "A density-of-states mass is that of one band with both spins which would hold as many carriers.", "The moments are held in their order, which a real crystal may have lost at 300 K. Another order, even of nearly the same energy, can halve or double a heavy mass.", "These masses can depend strongly on the U, and with the same U two codes differed by a quarter in one of our tests. Real carriers in such a crystal may hop as small polarons, which are left out.", "The remaining notes are on the crystal's structure and ground state.", "In our tests on five chlorides and bromides, the gap in r²SCAN with a U was up to 1.5 eV too narrow.", "r²SCAN+U+rVV10 can choose the wrong magnetic order, or give one to a crystal that really has none."], "caution": "The crystal's structure or ground state is in some doubt; see the notes after the results.", "values": {"electron_mass_mₑ": 1.1, "electron_masses_by_direction_mₑ": {"at 20° from the normal to the bc plane": 1.0, "along b": 1.1, "at 20° from c": 1.2}, "electron_density_of_states_mass_mₑ": 0.54, "effective_density_of_conduction_states_at_300_K_per_cm3": 9.9e+18, "conduction_bottom_at": "Γ", "distance_to_the_next_conduction_band_of_its_spin_eV": 0.05, "distance_to_the_conduction_bottom_of_the_other_spin_eV": 0.1, "hole_mass_mₑ": 2.5, "hole_masses_by_direction_mₑ": {"at 8° from the normal to the bc plane": 1.4, "along b": 4.0, "at 8° from c": 4.2}, "hole_density_of_states_mass_mₑ": 1.5, "effective_density_of_valence_states_at_300_K_per_cm3": 4.7e+19, "valence_top_at": "Γ", "distance_to_the_next_valence_band_of_its_spin_eV": 0.06, "distance_to_the_valence_top_of_the_other_spin_eV": 0.71}, "structure": {"cell": {"a": 9.048, "b": 12.349, "c": 9.78, "beta": 112.01}, "sites": [["Cs", "4e", 0, 0.3455, 0.25], ["Ca", "4a", 0, 0, 0], ["Mn", "4e", 0, 0.6874, 0.25], ["Cl", "4e", 0, 0.0755, 0.25], ["Cl", "8f", 0.1054, 0.2051, 0.6069], ["Cl", "8f", 0.1889, 0.4227, 0.9349]], "relaxed_in": "r²SCAN+U+rVV10 (U = 1.7 eV on Mn)", "starting_structure": "a calculated one from the Alexandria database"}, "ground_state": {"method": "r²SCAN+U+rVV10", "program": "dft", "energy_above_hull_meV_per_atom": 73, "magnetic_order": "ferromagnetic", "kind_of_order_is_decided_in_this_method": false}, "notes_on_the_results": {"notes": ["The remaining notes are on the crystal's structure and ground state.", "The magnetic order is undecided, since the lowest states are too close to rank with confidence.", "The gap depends on the order: in r²SCAN+U+rVV10 and on the same k-points, another state, with opposed spins and no net moment, has a gap that is 0.26 eV wider."]}, "run_times": {"this_property": ["r²SCAN+U+rVV10 single point with band energies, 5 runs (16 atoms, 84 k-points, spin-polarised): from 14 s (bands at 39 k-points) to 98 s (bands at 155 k-points) on 16 vCPUs, summing to 3.9 min.", "BoltzTraP2, band interpolation and Boltzmann transport (16 atoms, 17 bands, 310 irreducible k-points): 6 s on 4 vCPUs (AMD EPYC).", "Together these used 62 vCPU-minutes."]}}